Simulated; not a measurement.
{"formula": "Ca3N2", "space_group": "R-3c", "property": "point defect", "of": {"defect": "La on Ca's site"}, "method": {"name": "HSE06 supercell at one k-point, with the atoms held where r²SCAN left them after a search in PBEsol, and corrected for its size", "program": "VASP 6.6.1, with our DFT code for the band gap and the permittivities, and pydefect 0.10.1 for the correction"}, "notes": ["Charges from +1 to −1 were calculated, in a supercell of 60 atoms whose images lie 10.9 Å apart. There, at one mean-value k-point, away from Γ, VASP relaxed ten defect structures with PBEsol, and then, with r²SCAN, the best at each charge that the defect held. A relaxation stops, often at its first step in the second functional, once it is predicted to gain under 4 meV more in the first or 8 meV in the second, and that gain is counted. One that runs out of steps may have up to 50 meV left. The size correction (after Kumagai and Oba) uses a static permittivity of 13 to 20 by axis.", "Only the nearest neighbours are listed, so longer bonds may be left out.", "A shallow level's depth isn't the hybrid's own, since the model takes its mass and permittivity from the study in r²SCAN.", "The remaining notes are on the crystal's structure and ground state.", "A real form can lie above another if it is made at high pressure or temperature. DFT can also misrank two forms, as r²SCAN puts rutile above anatase, and hcp Co above bcc.", "The gap in r²SCAN is typically 20 to 30% too narrow, by our tests."], "caution": "Some of these results are doubtful; see the notes after them.", "values": {"host_band_gap_eV": 1.72, "stable_charges": [1, 0], "further_charges_may_be_stable": true, "transition_levels": [{"charges": "+1/0", "above_valence_band_eV": 1.7, "below_conduction_band_eV": 0.02, "kind": "shallow donor"}]}, "structure": {"cell": {"a": 6.162, "c": 16.507}, "sites": [["Ca", "18e", 0.2991, 0, 0.25], ["N", "12c", 0, 0, 0.1461]], "relaxed_in": "r²SCAN", "starting_structure": "a calculated one from the Materials Project"}, "ground_state": {"method": "r²SCAN", "program": "our DFT code", "energy_above_hull_meV_per_atom": 17, "magnetic_order": "none"}, "notes_on_the_results": {"notes": ["VASP then ran HSE06 on two of the defect's structures and on the perfect cell, with the atoms held. Those are the states that were stable in r²SCAN or might become so, with any other spin that lay lowest in PBEsol but that neither of the two could hold, and the hybrid hasn't tested any other charge. The valence-band top is the perfect cell's highest level, moved by r²SCAN's step from its k-point to the true top, and the gap of 1.7 eV is HSE06's by our DFT code.", "As the Fermi level rises through the gap, the defect's charge goes from +1 to 0. (+1/0) is shallow: no deeper state of its electron was found, and a hydrogen-like model with a calculated band mass of 0.3 free-electron masses binds it by roughly 0.018 eV. No negative state was found to be stable in the gap.", "Counting from the valence-band top, the study from r²SCAN's energies, in the same gap, has (+1/0) shallow, about 0.018 eV from the conduction-band bottom by a hydrogen-like model.", "At a charge of +1, it has 4 N at 2.41 to 2.47 Å, where Ca had 4 N at 2.40 to 2.52 Å.", "Where La has a partly filled d or f shell, its levels are less sure, since its structures and spins come from semilocal functionals, and a hybrid too can misplace such a shell. At a charge of −1 the extra electrons spread widely from each of the search's usual starting structures that settled in PBEsol, whose conduction band lies too low. So four distorted starting structures were relaxed again at a k-point where that band lies 0.52 eV higher. None gave a settled structure with those electrons localised in the gap. A DX centre isn't ruled out.", "The remaining notes are on the crystal's structure and ground state.", "The crystal lies 17 meV per atom above another structure of this formula, one from the Materials Project in space group Ia-3."], "on_the_method": {"known_error": "Twenty donors' levels were 0.13 eV from measured ones on average, but the eight deeper than 0.1 eV were 0.3 off and the worst 1.2."}}, "run_times": {"this_property": ["Our DFT code, r²SCAN single point (10 atoms, 4×4×4 k-mesh): 5 s on 4 vCPUs (Intel Xeon 6975P-C).", "Our DFT code, HSE06 single point with band energies (10 atoms, 108 k-points, bands at 1 k-point): 48 s on 16 vCPUs (Intel Xeon).", "Our DFT code, r²SCAN single point with band energies (10 atoms, 100 k-points, bands at 4 k-points): 6 s on 4 vCPUs (Intel Xeon).", "Our DFT code, r²SCAN DFPT Γ-point phonons, permittivity and Born charges with their ground state (10 atoms, 5×5×5 k-mesh, further k-points of its own for the field's response): 27 s on 16 vCPUs (AMD EPYC).", "pydefect, finite-size charge corrections, 10 runs: 2 to 4 s each on 4 vCPUs, summing to 29 s.", "Its runs, timed or not, include those on the perfect crystal, and the semilocal search for the defect's structures."]}}